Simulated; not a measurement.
{"formula": "Ca2SnBi6", "space_group": "C2/m", "property": "Bader charges", "method": {"name": "r²SCAN+rVV10, with Bader's analysis of the density", "program": "our DFT code", "known_error": "In our tests on over 100 crystals, our DFT code's and VASP's mean charges of an element differed by 0.01 e in the median, and by about 0.3 e at most, in perchlorates, where our DFT code's match a calculation with all the electrons."}, "notes": ["Sites are numbered by element in the order of the structure's list, and are given only where an element's atoms differ by 0.05 e or more.", "A Bader charge is not an oxidation state: in a salt it's usually smaller, and in an alloy it also counts how the atoms share the space.", "Our own script averages the atoms' charges, and gives any maximum of the density on a bond between two like atoms of a non-metal or metalloid to those atoms.", "Electrons between the atoms, as in an electride, count as an atom's unless the density has a maximum there.", "The values leave out spin–orbit coupling."], "values": {"mean_charges_e": {"Ca": 1.35, "Sn": -0.37, "Bi": -0.39}, "charges_of_unlike_sites_e": {"Bi1": -0.63, "Bi2": -0.41, "Bi3": -0.12}, "mean_basin_volumes_Å3": {"Ca": 15.1, "Sn": 31.5, "Bi": 36.0}}, "structure": {"cell": {"a": 16.894, "b": 4.337, "c": 8.698, "beta": 119.29}, "sites": [["Ca", "4i", 0.4402, 0, 0.6679], ["Sn", "2a", 0, 0, 0], ["Bi", "4i", 0.0955, 0, 0.6514], ["Bi", "4i", 0.2136, 0, 0.3167], ["Bi", "4i", 0.3458, 0, 0.9832]], "relaxed_in": "r²SCAN+rVV10", "starting_structure": "a calculated one from the Alexandria database"}, "ground_state": {"method": "r²SCAN+rVV10", "program": "our DFT code", "energy_above_hull_meV_per_atom": 103, "magnetic_order": "none"}, "run_times": {"this_property": ["Our DFT code, r²SCAN+rVV10 single point with Bader charges (9 atoms, 384 k-points): 17 s on 16 vCPUs (AMD EPYC)."]}}